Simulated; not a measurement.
{"formula": "Nd2TeS2", "space_group": "P-3m1", "property": "surface energy and band edges", "of": {"face": "(0 1 -1 1)", "termination": "S, with Nd at 0.84 Å beneath it as cut"}, "method": {"name": "r²SCAN+rVV10 on a slab, with HSE06 for the band edges that are marked so", "program": "our DFT code", "known_error": "In our tests on ten faces, ionisation energies were on average 0.4 eV off in HSE06 and 0.8 in r²SCAN, and up to 1.1 and 1.7 too low (MgO), and seven faces' affinities 0.3 and 0.4 eV off on average, and up to 0.9 and 1.2; the surface energy is untested."}, "notes": ["The cut breaks 5.0 Nd–S (2.78 Å) and 5.0 Nd–Te (3.38 Å) bonds per nm², for the two new faces together.", "The band edges leave out the 4f levels of Nd, which may really lie in the gap and set the ionisation energy or the affinity.", "The slab is bare and stoichiometric. A learned potential (PET-OMat) chose its cut and starting positions, from which r²SCAN+rVV10 relaxed it, with its middle held. A reconstruction may have been missed.", "The values leave out spin–orbit coupling.", "The remaining notes are on the crystal's structure and ground state.", "Nd is calculated as trivalent, with its 4f electrons held in the core, so their moment and levels are left out. Its PAW file is pslibrary's, regenerated with an added f projector that was set by agreement with VASP.", "The gap in r²SCAN+rVV10 is typically 20 to 30% too narrow, by our tests.", "The ground state's values with spin–orbit coupling are our DFT code's without it, plus the changes that VASP finds in r²SCAN, since our DFT code can't add it with our PAW files that hold 4f electrons in the core."], "structure": {"cell": {"a": 4.629, "c": 7.744}, "sites": [["Nd", "2d", "1/3", "2/3", 0.2662], ["Te", "1a", 0, 0, 0], ["S", "2d", "1/3", "2/3", 0.6353]], "relaxed_in": "r²SCAN+rVV10", "starting_structure": "a measured one from the Crystallography Open Database", "slab": {"atoms": 30, "thickness_A": 21.4, "surface_cell": {"a": 4.63, "b": 9.02, "gamma": 104.9}}}, "values": {"surface_energy_J_per_m2": 0.6, "ionisation_energy_eV": 5.44, "electron_affinity_eV": 3.59, "ionisation_energy_hse06_eV": 5.68, "electron_affinity_hse06_eV": 3.31, "gap_at_face_eV": 1.86, "tensile_surface_stress_averaged_over_directions_N_per_m": 1.5, "outer_atoms_move_out_from_slab_middle_A": {"S": 0.08}}, "ground_state": {"method": "r²SCAN+rVV10", "program": "our DFT code", "energy_above_hull_meV_per_atom": 2, "magnetic_order_without_4f_moments": "none"}, "run_times": {"this_property": ["The learned potential PET-OMat, first guess at the structure, which DFT may not use (5 atoms): 8 s on 4 vCPUs (AMD EPYC).", "The learned potential PET-OMat, screening and relaxations of candidate slabs, 3 runs (at most 128 atoms): from 16 s (1 face) to 2.6 min (12 faces) on 16 vCPUs (AMD EPYC), summing to 3.5 min.", "Our DFT code, r²SCAN+rVV10 relaxation in a fixed cell, 3 runs (cell with vacuum, 4 steps): from 38 s (40 atoms, 6 k-points) to 55 s (20 atoms, 8 k-points) on 16 vCPUs (Intel Xeon), summing to 2.4 min.", "Our DFT code, r²SCAN+rVV10 relaxation in a fixed cell (30 atoms, 8 k-points, cell with vacuum, 5 steps): 4 s on one H100 GPU.", "Our DFT code, r²SCAN+rVV10 relaxation in a fixed cell, 2 runs (16 k-points, cell with vacuum): 10 s (10 atoms, 4 steps) and 10 s (15 atoms, 2 steps) on 4 vCPUs.", "Our DFT code, r²SCAN+rVV10 single point, 8 runs: from 5 s (5 atoms, 105 k-points) to 1.9 min (30 atoms, 15 k-points, cell with vacuum) on 4 vCPUs, summing to 3.9 min.", "Our DFT code, r²SCAN+rVV10 single point, 4 runs (cell with vacuum): from 4 s (15 atoms, 25 k-points) to 22 s (60 atoms, 9 k-points) on 16 vCPUs, summing to 60 s.", "Our DFT code, r²SCAN+rVV10 single point with band energies, 3 runs (cell with vacuum): from 10 s (15 atoms, 25 k-points, bands at 12 k-points) to 70 s (60 atoms, 9 k-points, bands at 14 k-points) on 16 vCPUs (Intel Xeon), summing to 2.2 min.", "Our DFT code, r²SCAN+rVV10 single point with band energies (5 atoms, 75 k-points, bands at 1 k-point): 6 s on 4 vCPUs (Intel Xeon 6975P-C).", "Our DFT code, HSE06 single point with band energies (5 atoms, 75 k-points, bands at 1 k-point): 32 s on 16 vCPUs (AMD EPYC).", "Our DFT code, HSE06 single point, 3 runs (cell with vacuum): from 16 s (10 atoms, 9 k-points) to 32 min (40 atoms, 4 k-points) on 16 vCPUs, summing to 40 min.", "Together these used 14 vCPU-hours and 4 s of an H100.", "These runs were for 3 cuts of its faces together."]}}